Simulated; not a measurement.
{"formula": "C10H8N2O", "space_group": "P-1", "property": "band gap", "method": {"name": "HSE06, without phonons or spin–orbit coupling, but for the values that name the coupling", "program": "dft", "known_error": ""}, "notes": ["HSE06's band edges were sought on its k-mesh, at points where the ground state's bands lie at or near their edges, and where its own levels pointed to a narrower gap. So a place that symmetry doesn't fix is usually taken from those bands, and is only rough.", "Coordinates of k are in the reciprocal axes of the conventional cell."], "values": {"band_gap_eV": 3.19, "gap_type": "indirect", "valence_top_at": "zone-boundary point k = (0, 0.5, 0.5)", "conduction_bottom_at": "zone-boundary point k = (0.5, 0, 0)", "least_direct_gap_eV": 3.23, "least_direct_gap_at": "near k = (0, 0.44, 0.33)", "band_gap_with_spin_orbit_eV": 3.19}, "structure": {"cell": {"a": 6.938, "b": 7.748, "c": 8.792, "alpha": 72.72, "beta": 74.33, "gamma": 68.39}, "sites": [["C", "2i", 0.1315, 0.3765, 0.1852], ["C", "2i", 0.1807, 0.1916, 0.1443], ["C", "2i", 0.2223, 0.16, -0.0067], ["C", "2i", 0.2292, 0.8666, 0.2619], ["C", "2i", 0.234, 0.7292, 0.4192], ["C", "2i", 0.2655, 0.9742, 0.9714], ["C", "2i", 0.2703, 0.8273, 0.114], ["C", "2i", 0.2999, 0.0826, 0.676], ["C", "2i", 0.3041, 0.9363, 0.8171], ["C", "2i", 0.3405, 0.7506, 0.8021], ["H", "2i", 0.0349, 0.5749, 0.7592], ["H", "2i", 0.087, 0.7764, 0.5024], ["H", "2i", 0.1627, 0.4809, 0.0755], ["H", "2i", 0.2246, 0.3617, 0.2732], ["H", "2i", 0.2261, 0.2786, 0.8907], ["H", "2i", 0.2563, 0.5877, 0.4059], ["H", "2i", 0.314, 0.6801, 0.1078], ["H", "2i", 0.3638, 0.7227, 0.4712], ["O", "2i", 0.1796, 0.048, 0.2772], ["N", "2i", 0.2945, 0.2067, 0.5622], ["N", "2i", 0.3681, 0.5952, 0.7963]], "relaxed_in": "r²SCAN+rVV10", "starting_structure": "a measured one from the Crystallography Open Database"}, "ground_state": {"method": "r²SCAN+rVV10", "program": "dft", "energy_above_hull_meV_per_atom": 287, "band_gap_eV": 2.54, "magnetic_order": "none"}, "notes_on_the_results": {"notes": ["Spin–orbit coupling doesn't change the gap in r²SCAN on this structure, and so is taken not to change HSE06's.", "The remaining notes are on the crystal's structure and ground state.", "Its volume ends 8% smaller than in the measured structure from which it began. The calculation leaves out thermal and zero-point expansion."]}, "run_times": {"this_property": ["HSE06 single point with band energies (42 atoms, 36 k-points, bands at 7 k-points): 36 s on 32 vCPUs (AMD EPYC).", "r²SCAN single point, 2 runs (42 atoms): 7 s (36 k-points) and 15 s (100 k-points) on 16 vCPUs (AMD EPYC).", "r²SCAN single point with band energies, 2 runs (42 atoms, 36 k-points): 13 s (bands at 46 k-points) and 14 s (bands at 106 k-points) on 16 vCPUs (AMD EPYC).", "r²SCAN+SOC single point with band energies (42 atoms, 36 k-points, with a search for the band edges over many further k-points): 25 s on 16 vCPUs (AMD EPYC).", "Together these used 39 vCPU-minutes.", "Of these, the runs added for a study of the band edges with spin–orbit coupling (methods run: r²SCAN, r²SCAN+SOC) used 20 vCPU-minutes.", "A calculation may also rest on runs that weren't added for it."]}}